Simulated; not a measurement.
{"formula": "Nb2O5", "space_group": "C2/m", "property": "point defect", "of": {"defect": "O vacancy", "site": ["O", "4i", 0.3041, 0, 0.7764]}, "method": {"name": "DD-RSH-CAM supercell at one k-point, with the atoms relaxed from where r²SCAN left them after a search in PBEsol, and corrected for its size, with r²SCAN's changes of energy in a larger supercell of 336 atoms", "program": "VASP 6.6.1, with our DFT code for the band gap and the permittivities, and pydefect 0.10.1 for the correction", "known_error": "Seven anion vacancies' levels were 0.2 eV from measured ones on average; those tests had no larger supercell and no relaxation in the hybrid."}, "notes": ["An element's sites are numbered in the order in which the structure lists them.", "The remaining notes are on the crystal's structure and ground state.", "The gap in r²SCAN is typically 20 to 30% too narrow, by our tests."], "caution": "Some of these results are doubtful; see the notes after them.", "values": {"host_band_gap_eV": 4.18, "stable_charges": [2, 1, 0], "further_charges_may_be_stable": true, "transition_levels": [{"charges": "+2/+1", "above_valence_band_eV": 3.01, "below_conduction_band_eV": 1.16}, {"charges": "+1/0", "above_valence_band_eV": null, "below_conduction_band_eV": null}], "capture_of_a_carrier": {"charge_before": 1, "captures": "hole", "zero_phonon_line_eV": 3.01, "relaxation_energy_eV": 1.2, "mean_phonon_energy_meV": 86, "huang_rhys_factor": 14.0, "classical_barrier_to_nonradiative_capture_eV": 0.68, "emission_peak_if_radiative_eV": 1.81, "emission_width_at_300_K_eV": 0.78}}, "structure": {"cell": {"a": 28.752, "b": 3.8, "c": 17.712, "beta": 125.08}, "sites": [["Nb", "4i", 0.0203, 0, 0.3707], ["Nb", "4i", 0.0613, 0, 0.1015], ["Nb", "4i", 0.0751, 0, 0.9024], ["Nb", "4i", 0.1122, 0, 0.6332], ["Nb", "4i", 0.1548, 0, 0.3714], ["Nb", "4i", 0.2079, 0, 0.9021], ["Nb", "4i", 0.2476, 0, 0.6325], ["Nb", "4i", 0.3417, 0, 0.8994], ["O", "4i", 0.015, 0, 0.9403], ["O", "4i", 0.0246, 0, 0.7828], ["O", "4i", 0.0522, 0, 0.6481], ["O", "4i", 0.0652, 0, 0.5004], ["O", "4i", 0.0919, 0, 0.3687], ["O", "4i", 0.102, 0, 0.2238], ["O", "4i", 0.1298, 0, 0.0742], ["O", "4i", 0.1447, 0, 0.9132], ["O", "4i", 0.1689, 0, 0.7802], ["O", "4i", 0.1875, 0, 0.6371], ["O", "4i", 0.2082, 0, 0.5012], ["O", "4i", 0.23, 0, 0.3581], ["O", "4i", 0.2734, 0, 0.0615], ["O", "4i", 0.2855, 0, 0.9148], ["O", "4i", 0.3041, 0, 0.7764], ["O", "4i", 0.3311, 0, 0.6404], ["O", "4i", 0.3764, 0, 0.3557], ["O", "4i", 0.4114, 0, 0.0551], ["O", "4i", 0.4255, 0, 0.9113], ["O", "4i", 0.4808, 0, 0.6472]], "relaxed_in": "r²SCAN", "starting_structure": "a calculated one from the Materials Project"}, "ground_state": {"method": "r²SCAN", "program": "our DFT code", "energy_above_hull_meV_per_atom": 0, "magnetic_order": "none"}, "notes_on_the_results": {"notes": ["By its imaginary polar vibration the perfect crystal would distort at 0 K, and these numbers are for the undistorted form.", "Charges from +2 to 0 were calculated, in a supercell of 168 atoms whose images lie 11.4 Å apart. There, at one mean-value k-point, away from Γ, VASP relaxed 16 defect structures with PBEsol, and then, with r²SCAN, the best at each charge that the defect held. A relaxation stops, often at its first step in the second functional, once it is predicted to gain under 4 meV more in the first or 8 meV in the second, and that gain is counted. One that runs out of steps may have up to 50 meV left. The size correction (after Kumagai and Oba) uses a static permittivity taken as 25 to over 200 by axis. In our DFT code's perturbation theory with r²SCAN a polar vibration is imaginary, at 83i cm⁻¹, so the crystal has no static permittivity of its own, and that vibration is taken as real and very soft. Each of three sites of O had its own search through the charges. The numbers here are for the site O15, on which the defect costs least in r²SCAN, to within 0.1 eV, in mid-gap. Of the 20 sites that O has, only three were calculated.", "VASP then relaxed the perfect cell and two of the defect's structures in DD-RSH-CAM, on the same lattice. The perfect cell's atoms moved by up to 0.24 Å, which gained 1.25 eV, and the defect's structures were given the same moves beforehand. The valence-band top is the perfect cell's highest level, moved by r²SCAN's step from its k-point to the true top. The gap of 4.18 eV is DD-RSH-CAM's by our DFT code on r²SCAN's structure, plus the 0.17 eV by which relaxing widened it at the cell's k-point. DD-RSH-CAM's share of exact exchange falls from 100% at short range to 20% at long range, which is the inverse of the crystal's electronic permittivity, and is half way between at 0.4 Å. Where a band edge is made of d levels whose shell isn't full, DD-RSH-CAM's gap can be far too wide: by 1 to 3 eV in the monoxides from MnO to NiO (Liu et al., 2020, J. Phys.: Condens. Matter 32, 015502). In our tests it is 0.7 eV too wide in TiO₂, whose shell is empty, and in LiCoO₂, whose cobalt has no moment, it is 6.5 eV where HSE06 gives 4.2.", "With r²SCAN, VASP also relaxed the states that are stable or nearly so in a larger supercell, of 336 atoms whose images lie 17.2 Å apart, and corrected them likewise. That changed their energies by +0.09 eV at +2 and 0.00 eV at +1. DD-RSH-CAM wasn't run in that cell, and its energies at those charges are given the same changes.", "As the Fermi level rises through the gap, the defect's charge goes from +2 to +1, then 0. (+2/+1) lies 3.01 eV above the valence-band top and 1.16 eV below the conduction-band bottom. (+1/0) isn't settled: at a charge of 0, a further electron may well be held like the one before it, but this method can't show by how much. It isn't known whether the defect can turn negative.", "Counting from the valence-band top, the study from r²SCAN's energies, in HSE06's gap of 3.0 eV, has (+2/+1) at 2.30 eV; (+1/0) not settled. That puts (+2/+1) 0.75 eV below HSE06's conduction-band bottom. That study's energy at a charge of +1 isn't plain r²SCAN's, whose self-interaction tends to spread a carrier. The trapped electron's energy is taken from its orbital, as calculated in the same structure without that carrier.", "At a charge of +2, its 2 nearest Nb (at first 1.77 to 2.10 Å away) move by 0.2 to 0.5 Å outwards. At a charge of +1, with one unpaired electron and 84% of the atoms' spin on one Nb, its 2 nearest Nb (at first 1.77 to 2.10 Å away) move about 0.3 Å outwards.", "The defect's own relaxation in DD-RSH-CAM gained 0.22 eV at +2 and 0.18 eV at +1. With self-interaction taken out, the study in r²SCAN traps an electron 0.75 eV from the conduction-band bottom, at a charge of +1. Methods can differ by half an eV or more on such a carrier, even on one structure.", "At a charge of +1 the defect can capture a hole from the valence-band top, which frees 3.01 eV. The atoms then move, by 2.3 amu^½ Å in mass-weighted distance, and give 1.20 eV to phonons, so the emission peaks at 1.81 eV. Of that relaxation, 0.30 eV is the correction for the cell's size, mostly for the ions' polarisation beyond it. The motion and its forces are only those within the cell. By the forces that set off that motion, the phonons' mean energy is 86 meV, and so the Huang–Rhys factor is 14. That makes the band 0.76 eV wide at half its height in the cold, and 0.78 eV at 300 K. The two states' parabolas cross 0.68 eV up, which is the classical barrier to capture without light. Any error in DD-RSH-CAM's gap passes into these energies. Stiff modes rule the phonons' mean energy, so the Huang–Rhys factor is a lower bound. This hybrid's light wasn't checked against measurement.", "The levels on the other sites are only for information, and are from r²SCAN's energies in the first supercell, counted from HSE06's valence-band top. On O2 it costs 0.48 eV more in mid-gap, and has (+2/+1) at 2.27 eV; (+1/0) not settled. On O7 it costs 2.81 eV more in mid-gap, and has (+2/+1) at 1.24 eV; (+1/0) at 1.80 eV. So a lower state on another site may have been missed.", "Another form of this crystal is 4 meV per atom lower, so this one may be unstable to a distortion that this supercell can't hold."]}, "run_times": {"this_property": ["Our DFT code, r²SCAN DFPT permittivity and Born charges with their ground state (56 atoms, 40 k-points, further k-points of its own for the field's response): 1.8 min on 16 vCPUs (AMD EPYC).", "Our DFT code, RPA@r²SCAN dielectric matrix at one q-point with its ground state (56 atoms, 3 k-points, 3,303 empty bands, 100 eV screening cutoff): 8.1 min on 16 vCPUs (Intel Xeon).", "Our DFT code, DD-RSH-CAM single point (56 atoms, 12 k-points): 8.2 min on 32 vCPUs (Intel Xeon).", "Our DFT code, DD-RSH-CAM's screened stand-in single point with band energies (56 atoms, 12 k-points, bands at 4 k-points): 8.1 min on 32 vCPUs (AMD EPYC).", "Our DFT code, r²SCAN single point (56 atoms, 20 k-points): 24 s on 4 vCPUs (AMD EPYC 9R45).", "Our DFT code, HSE06 single point with band energies (56 atoms, 12 k-points, bands at 4 k-points): 3.5 min on 32 vCPUs (AMD EPYC).", "Our DFT code, r²SCAN single point with band energies (56 atoms, 48 k-points, bands at 4 k-points): 41 s on 4 vCPUs (AMD EPYC 9R45).", "Our DFT code, r²SCAN DFPT Γ-point phonons, permittivity and Born charges with their ground state (56 atoms, 40 k-points, further k-points of its own for the field's response): 7.0 min on 16 vCPUs (AMD EPYC).", "pydefect, finite-size charge corrections, 28 runs: 4 to 14 s each on 4 vCPUs, summing to 3.2 min.", "Its runs, timed or not, include those on the perfect crystal, and the semilocal search for the defect's structures."]}}